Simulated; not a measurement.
{"formula": "Ca2SnO4", "space_group": "Imma", "property": "point defect", "of": {"defect": "Li on Ca's site", "site": ["Ca", "4e", 0, 0.25, 0.6114]}, "method": {"name": "r²SCAN supercell at one k-point, searched from several starting structures in PBEsol, corrected for its size, and set against HSE06's band edges", "program": "VASP 6.6.1, with our DFT code for the band edges and the permittivity, and pydefect 0.10.1 for the correction", "known_error": "Twenty-four acceptors' levels were 0.26 eV from measured ones on average, and mostly too deep, and localised holes were up to 0.8 eV too deep; formation energies were 0.5 eV off for Schottky and Frenkel pairs, nearly all in halides, and a like calculation of neutral oxygen vacancies was 0.8 eV off."}, "notes": ["Charges from +1 to −1 were calculated, in a supercell of 70 atoms whose images lie 9.5 Å apart. There, at one mean-value k-point, away from Γ, VASP relaxed eleven defect structures with PBEsol, and then, with r²SCAN, the best at each charge that the defect held. A relaxation stops, often at its first step in the second functional, once it is predicted to gain under 4 meV more in the first or 8 meV in the second, and that gain is counted. One that runs out of steps may have up to 50 meV left. The size correction (after Kumagai and Oba) uses a static permittivity of 8.2 to 10.6 by axis. Of two sites it is on the one that is lowest at a charge of −1, by 0.16 eV in PBEsol. Its other charges were started only there, and on another site its levels may differ.", "The remaining notes are on the crystal's structure and ground state.", "The gap in r²SCAN is typically 20 to 30% too narrow, by our tests."], "caution": "Some of these results are doubtful; see the notes after them.", "structure": {"cell": {"a": 6.474, "b": 6.645, "c": 9.523}, "sites": [["Ca", "4a", 0, 0, 0], ["Ca", "4e", 0, 0.25, 0.6114], ["Sn", "4c", 0.25, 0.25, 0.25], ["O", "8h", 0, 0.0373, 0.2486], ["O", "8i", 0.24, 0.25, 0.0364]], "relaxed_in": "r²SCAN", "starting_structure": "a guess, made by putting other elements into another crystal's structure, and relaxing or resizing it with learned potentials"}, "values": {"host_band_gap_eV": 3.74, "stable_charges": [0, -1], "further_charges_may_be_stable": true, "transition_levels": [{"charges": "0/-1", "above_valence_band_eV": 1.11, "below_conduction_band_eV": 2.63, "kind": "hole localised at the defect"}], "formation_energy_with_fermi_level_at_valence_band_top_eV": {"+1": 2.06, "0": 1.75, "-1": 2.86}, "formation_energy_with_fermi_level_in_mid_gap_eV": 0.99, "growth_for_these_energies": {"favours_the_defect": "most", "chemical_potentials_from_elements_at_0_K_eV": {"Li": -2.6, "Ca": -5.34}, "in_equilibrium_with": ["the phases into which the crystal would decompose, in its place", "O₂ gas at 1000 K and 1 bar", "solid CaO from the Materials Project", "solid CaSnO₃ from the Materials Project", "solid Li₂SnO₃"]}, "unpaired_electrons": {"0": 1, "-1": 0}, "capture_of_a_carrier": {"charge_before": 0, "captures": "electron", "zero_phonon_line_eV": 2.63, "relaxation_energy_eV": 1.13, "mean_phonon_energy_meV": 52, "huang_rhys_factor": 21.5, "classical_barrier_to_nonradiative_capture_eV": 0.5, "emission_peak_if_radiative_eV": 1.5, "emission_width_at_300_K_eV": 0.65}}, "ground_state": {"method": "r²SCAN", "program": "our DFT code", "energy_above_hull_meV_per_atom": 77, "magnetic_order": "none"}, "notes_on_the_results": {"notes": ["Aligned by the mean electrostatic potential, HSE06's valence-band top lies 0.78 eV below r²SCAN's, and its conduction-band bottom 0.26 eV above r²SCAN's, whose gap is 2.69 eV with the supercell's settings. These values leave out spin–orbit coupling, which hardly changes the ground state's gap. Unless it is said below, a deep level stays put while those edges move, so its depth changes by that edge's shift.", "At the level (0/−1) the hole is localised on a single O (one with 2 Ca, 1 Li and 1 Sn neighbours). Its energy is taken from the orbital that it empties, in the distorted cell with that orbital filled, since r²SCAN would spread it out, and moves with the valence-band top from r²SCAN to HSE06. It isn't known whether the defect can turn positive, since no starting structure put a second hole into the first one's distortion.", "At a charge of −1, it has 2 O at 1.93 Å, where Ca had 4 O at 2.19 to 2.33 Å (of which 2 O are now 2.57 Å away), and lies 0.4 Å off the site. At a charge of 0 the defect has the localised hole. 82% of its orbital is on one O. The O's bond to Li, of 1.94 Å, lengthens by 0.15 Å, its bond to Sn, of 2.02 Å, lengthens by 0.14 Å, and its 2 bonds to Ca, of 2.30 Å, lengthen by 0.14 Å.", "At a charge of +1 it or the atoms near it can rearrange, but the best such structure that was found misses being stable by 0.30 eV where it comes nearest: it has 3 O at 1.88 to 2.18 Å, where Ca had 4 O at 2.19 to 2.33 Å (of which 1 O is now 3.10 Å away), and lies 0.8 Å off the site, and one O atom has moved 1.5 Å off its site, and two O have formed a bond of 1.54 Å.", "These energies put the crystal 51 meV per atom above its competing phases of other formulas, so it is taken as level with them, which narrows the chemical potentials' range or fixes them.", "At a charge of 0 the defect can capture an electron from the conduction-band bottom, which frees 2.63 eV. The atoms then move, by 2.1 amu^½ Å in mass-weighted distance, and give 1.13 eV to phonons, so the emission peaks at 1.50 eV. Of that relaxation, 0.37 eV is the correction for the cell's size, mostly for the ions' polarisation beyond it. The motion and its forces are only those within the cell. By the forces that set off that motion, the phonons' mean energy is 52 meV, and so the Huang–Rhys factor is 21. That makes the band 0.57 eV wide at half its height in the cold, and 0.65 eV at 300 K. The two states' parabolas cross 0.50 eV up, which is the classical barrier to capture without light. Any error in HSE06's gap passes into these energies. Stiff modes rule the phonons' mean energy, so the Huang–Rhys factor is a lower bound. In our tests in GaN, this method's emission peaks were 0.15 to 0.9 eV too low.", "By this method a hole also traps itself in the perfect crystal, by 0.35 eV, so no more than the rest of its depth binds it to the defect.", "O₂ is taken as no richer than at 1000 K and 1 bar, and all else is at 0 K. With the Fermi level less than 0.87 eV below the conduction-band bottom its energy is below zero, so it would form until it had pushed the Fermi level back. No growth is in equilibrium with so unstable a crystal. Its own atoms' chemical potentials are on average 0.05 eV higher than those that are used, and one element's may be many times that, which would shift the formation energies, but not the levels.", "Only the nearest neighbours are listed, so longer bonds may be left out. HSE06 often makes so wide a gap too narrow, by a few tenths of an eV or, in the widest, by over 2 eV, so levels may lie further from one edge or both than is given, and one just inside the true gap may be missed. The edges' error also passes into the formation energies of charged states, and of those with a shallow or localised carrier.", "The remaining notes are on the crystal's structure and ground state.", "The crystal lies 77 meV per atom above another structure of this formula, a measured one (COD 1529022) in space group Pbam."]}, "run_times": {"this_property": ["Our DFT code, r²SCAN single point (14 atoms, 48 k-points): 10 s on 4 vCPUs (AMD EPYC).", "Our DFT code, HSE06 single point with band energies (14 atoms, 48 k-points, bands at 2 k-points): 51 s on 16 vCPUs (AMD EPYC).", "Our DFT code, r²SCAN single point with band energies (14 atoms, 5×5×5 k-mesh, bands at 4 k-points): 15 s on 4 vCPUs (AMD EPYC).", "Our DFT code, r²SCAN DFPT Γ-point phonons, permittivity and Born charges with their ground state (14 atoms, 48 k-points, further k-points of its own for the field's response): 21 s on 16 vCPUs (AMD EPYC).", "pydefect, finite-size charge corrections, 16 runs: 2 to 3 s each on 4 vCPUs (AMD EPYC), summing to 36 s.", "Its runs, timed or not, include those on the perfect crystal, and any on an element, but not those behind its hull of competing phases."]}}